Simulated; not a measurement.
{"formula": "TiV2Ga3", "space_group": "Cmmm", "property": "magnetic ground state among collinear orders", "method": {"name": "r²SCAN", "program": "dft", "known_error": "On metals of V to Ni other than oxides and halides in our tests, it told rightly whether a magnet has a net moment or is an antiferromagnet in 82 of 96, made strong magnets' net moments 14% too large on average, and gave moments to 13 of 22 that have no magnetic order. Its competing phases and elements may have used any of our builds. Put on one zero, their energies agreed within 0.13 meV per atom in nine of ten, but about one magnetic run in fifty ended in another state."}, "notes": ["The moments are spins alone, and a site's is that within a sphere whose radius is about 0.4 of its atom's shortest bond.", "Plain r²SCAN's moments in the antiferromagnetic metals that we tested were about right where the measured ones are large, but 1 to 2 μB too high where those are about 2 μB or less. Plain r²SCAN also gives moments, small or large, to many metals that have no magnetic order.", "r²SCAN's large moments on V made several metals' volumes over 5% too large in our tests."], "caution": "Some of these results are doubtful; see the notes after them.", "values": {"magnetic_order": "antiferromagnetic", "kind_of_order_is_decided_in_this_method": true, "net_moment_μB_per_formula_unit": 0.0, "site_moments_μB": {"Ti": [0.76, -0.76], "V": [1.52, -1.52]}, "list_of_orders": [{"order": "the ground state's order (spins opposed in all of the V–V pairs at 2.63 Å, all of the Ti–V pairs at 2.79 Å, none of the Ti–Ti pairs at 3.89 Å and all at 3.92 Å)", "energy_meV_per_magnetic_atom": -137}, {"order": "spins opposed in all of the V–V pairs at 2.63 Å, all of the Ti–V pairs at 2.79 Å, none of the Ti–Ti pairs at 3.89 Å and none at 3.92 Å (0.3 μB on Ti and 0.9 μB on V)", "energy_meV_per_magnetic_atom": -33}, {"order": "spins opposed in all of the V–V pairs at 2.63 Å (no moment on Ti and 0.6 μB on V)", "energy_meV_per_magnetic_atom": -6.6}, {"order": "no moments", "energy_meV_per_magnetic_atom": 0}]}, "structure": {"cell": {"a": 3.891, "b": 11.53, "c": 3.925}, "sites": [["Ti", "2a", 0, 0, 0], ["V", "4i", 0, 0.3266, 0], ["Ga", "2c", 0.5, 0, 0.5], ["Ga", "4j", 0, 0.1664, 0.5]], "relaxed_in": "r²SCAN", "starting_structure": "a calculated one from the Alexandria database"}, "ground_state": {"method": "r²SCAN", "program": "dft", "energy_above_hull_meV_per_atom": 0}, "notes_on_the_results": {"notes": ["By their coarse meshes of k-points, the list's energies can be several meV off.", "Spins are opposed in all of the V–V pairs at 2.63 Å. Only some starts reach its moments, and DFT often gives such a metal moments that the real one lacks, so this one's may not be real.", "This is the lowest state found from 22 collinear starts. The list's distances and energies, per V, are from rougher runs with fewer k-points, on one structure close to the final one. With the two compared states relaxed and with the full k-points, this state lies 100 meV per V below the state without moments."]}}